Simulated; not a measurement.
{"formula": "C13H17NO", "space_group": "P2_1", "property": "relaxed structure and formation energy", "method": {"name": "r²SCAN+rVV10", "program": "dft", "known_error": "On molecular and organic crystals with hydrogen in our tests, none with a Hubbard U, it put 14 formation energies 0.1 eV per atom below their measured enthalpies, and made volumes 5% too small, on average. Its competing phases and elements may have used any of our builds. Put on one zero, their energies agreed within 0.13 meV per atom in nine of ten, but about one magnetic run in fifty ended in another state."}, "notes": ["The hull is built from a list of measured and predicted phases of these elements, in the same method. Most of those were relaxed by a learned potential and then loosely by DFT, which in a few left the potential's cell as it was.", "The formation energy leaves out zero-point energy, which matters with so much hydrogen, and in our tests those of compounds rich in N–H bonds lay 0.06 to 0.19 eV per atom below their measured enthalpies.", "The cohesive energy is relative to free atoms, and not to free molecules.", "An organic compound can lie far above the hull and still keep, since its bonds change only over high barriers.", "The groups are judged by their atoms' distances, and leave out bonds to metals.", "A label such as C1 counts that element's sites, in the structure's order.", "The formation energy is relative to graphite, H₂ molecules, O₂ molecules and N₂ molecules.", "Our list of phases has no other structure of this formula, so none was compared.", "In a crystal of molecules, the gap in r²SCAN+rVV10 was typically 35 to 45% narrower than by G₀W₀ in our tests."], "values": {"formation_energy_eV_per_atom": -0.169, "energy_above_hull_meV_per_atom": 100, "cohesive_energy_eV_per_atom": 4.78, "band_gap_eV": 3.93, "gap_is_direct": false, "least_direct_gap_eV": 4.02, "density_g_per_cm3": 1.27, "volume_Å3_per_atom": 8.28, "magnetic_order": "none", "covalent_groups_of_non_metals_per_formula_unit": {"C13H17NO": 1}, "dimensions_of_bonding": 0, "is_polar": true, "nearest_neighbours_Å": {"H–N": 1.02, "C–H": 1.08, "C–O": 1.24, "C–C": 1.39}, "neighbours": {"C1": "1 O at 1.24 Å, 1 N at 1.34 Å and 1 C at 1.49 Å", "C2": "3 C (2 at 1.39 and 1 at 1.49 Å)", "C3, C4, C5, C9 and C10": "1 H at 1.08 Å and 2 C at 1.39 Å (C–C–C 120 to 121°)", "C6, C8, C11, C12 and C13": "2 H at 1.09 to 1.10 Å (106 to 107° apart) and 2 C at 1.52 to 1.53 Å (C–C–C 111 to 112°)", "C7": "1 H at 1.09 Å, 1 N at 1.45 Å and 2 C at 1.52 and 1.53 Å", "H1, H2, H3, H4, H5, H6, H7, H8, H9, H10, H12, H13, H14, H15, H16 and H17": "1 C at 1.08 to 1.10 Å", "H11": "1 N at 1.02 Å, facing 1 O at 1.99 Å (N–H···O 159°)", "O": "1 C at 1.24 Å", "N": "1 H at 1.02 Å and 2 C at 1.34 and 1.45 Å (C–N–C 122°)"}, "lowest_mixture_of_other_formulas": [{"formula": "CH4", "space_group": "I-43m", "share_of_atoms": 0.469, "formation_energy_eV_per_atom": -0.258, "structure_is_from": "the Materials Project"}, {"formula": "C", "share_of_atoms": 0.312}, {"formula": "NH3·H2O", "space_group": "Pbca", "share_of_atoms": 0.219, "formation_energy_eV_per_atom": -0.675}], "energy_above_that_mixture_meV_per_atom": 100}, "structure": {"cell": {"a": 5.144, "b": 6.468, "c": 15.927, "beta": 91.61}, "sites": [["C", "2a", 0.0012, 0, 0.284], ["C", "2a", 0.0598, 0.177, 0.3416], ["C", "2a", 0.0772, 1.0107, 0.6076], ["C", "2a", 0.117, 0.8405, 0.6593], ["C", "2a", 0.1381, 0.5165, 0.4473], ["C", "2a", 0.1622, 0.6311, 0.044], ["C", "2a", 0.1735, 0.7232, 0.1974], ["C", "2a", 0.192, 0.8057, 0.1079], ["C", "2a", 0.2784, 0.1852, 0.3953], ["C", "2a", 0.315, 0.3537, 0.4486], ["C", "2a", 0.3402, 0.3785, 0.1515], ["C", "2a", 0.3575, 0.4577, 0.0615], ["C", "2a", 0.374, 0.5546, 0.2146], ["H", "2a", -0.0213, 0.6597, 0.2056], ["H", "2a", 0.0351, 0.0675, 0.9532], ["H", "2a", 0.0432, 0.9242, 0.0972], ["H", "2a", 0.1661, 0.6474, 0.4892], ["H", "2a", 0.1823, 0.6912, 0.9802], ["H", "2a", 0.2139, 0.1383, 0.6101], ["H", "2a", 0.1494, 0.3059, 0.1594], ["H", "2a", 0.2848, 0.8313, 0.7015], ["H", "2a", 0.3261, 0.3311, 0.0168], ["H", "2a", 0.382, 0.8807, 0.102], ["H", "2a", 0.3896, 0.9405, 0.2701], ["H", "2a", 0.3548, 0.4991, 0.2789], ["H", "2a", 0.4194, 0.0605, 0.396], ["H", "2a", 0.4837, 0.3585, 0.4908], ["H", "2a", 0.4317, 0.1226, 0.7898], ["H", "2a", 0.4455, 0.0163, 0.9483], ["H", "2a", 0.4856, 0.2578, 0.164], ["O", "2a", 0.2266, 0.4606, 0.7384], ["N", "2a", 0.205, 0.8896, 0.2583]], "relaxed_in": "r²SCAN+rVV10", "before_relaxation": {"source": "a measured one from the Crystallography Open Database", "space_group": "P2_1", "cell": {"a": 5.237, "b": 6.584, "c": 16.603, "beta": 91.18}, "sites": [["C", "2a", 0.0077, 0, 0.2842], ["C", "2a", 0.0638, 0.1712, 0.3408], ["C", "2a", 0.0654, 0.9936, 0.6069], ["C", "2a", 0.1038, 0.8326, 0.6582], ["C", "2a", 0.1429, 0.4934, 0.4463], ["C", "2a", 0.1548, 0.6413, 0.0516], ["C", "2a", 0.1767, 0.7322, 0.1976], ["C", "2a", 0.1816, 0.8132, 0.1115], ["C", "2a", 0.2755, 0.1737, 0.3932], ["C", "2a", 0.3106, 0.3347, 0.4453], ["C", "2a", 0.3493, 0.3999, 0.1507], ["C", "2a", 0.3519, 0.4784, 0.0651], ["C", "2a", 0.3776, 0.5718, 0.2112], ["H", "2a", 0.0096, 0.6691, 0.2055], ["H", "2a", 0.014, 0.0821, 0.9443], ["H", "2a", 0.043, 0.9091, 0.1032], ["H", "2a", 0.1679, 0.6003, 0.4821], ["H", "2a", 0.1704, 0.6951, 0.9976], ["H", "2a", 0.1785, 0.1025, 0.6076], ["H", "2a", 0.19, 0.3289, 0.1595], ["H", "2a", 0.2455, 0.8324, 0.6929], ["H", "2a", 0.3186, 0.367, 0.0281], ["H", "2a", 0.3412, 0.8841, 0.1031], ["H", "2a", 0.343, 0.9423, 0.2655], ["H", "2a", 0.3638, 0.5177, 0.2653], ["H", "2a", 0.3923, 0.0674, 0.3929], ["H", "2a", 0.4512, 0.3353, 0.4805], ["H", "2a", 0.4545, 0.1324, 0.7934], ["H", "2a", 0.4802, 0.0326, 0.9461], ["H", "2a", 0.488, 0.3039, 0.1587], ["O", "2a", 0.2158, 0.4618, 0.7359], ["N", "2a", 0.2048, 0.8971, 0.2556]]}}, "measured": ["Measured at an unlisted temperature: a = 5.237 Å, b = 6.584 Å, c = 16.603 Å and β = 91.18° (Khan et al., Acta Crystallographica E, 2010; COD 2226488). The relaxed volume is 7.5% smaller. In the measured cell, the relaxed fractional coordinates put every atom but H within 0.16 Å of its measured place, and every H within 0.34 Å. A measured place of H is often rough, above all where it was found with X-rays, which hardly see H and put it too near the atom that it is bonded to."], "notes_on_the_results": {"notes": ["DFT reaches this structure both by itself and after a learned potential has taken the relaxation's first steps. No distortion of lower symmetry was looked for, except any that an order of spins or orbitals brings, so the crystal may be unstable against one.", "Its volume ends 7% smaller than in the measured structure from which it began. The calculation leaves out thermal and zero-point expansion.", "The strongest bonds, judged by their lengths, form separate C₁₃H₁₇ON groups, and the shortest contact between those is H–O at 1.99 Å. Between atoms other than H it is O–N at 2.96 Å.", "No moments survive from a start with parallel spins.", "The band gap is indirect, from Γ to the zone-boundary point k = (0.5, 0, 0). The least direct gap lies at Γ. Here k is in the reciprocal axes of the conventional cell."]}, "run_times": {"relaxation_and_ground_state": ["The learned potential PET-MAD, first guess at the structure, which DFT may not use (64 atoms): 31 s on 4 vCPUs (Intel Xeon).", "r²SCAN+rVV10 single point, 2 runs (64 atoms, 18 k-points, spin-polarised): 15 to 16 s each on 16 vCPUs (AMD EPYC).", "r²SCAN+rVV10 relaxation, 4 runs (64 atoms): from 10 s (12 k-points, 3 steps) to 30 s (18 k-points, 11 steps) on 16 vCPUs, summing to 89 s.", "r²SCAN+rVV10 single point with band energies, 2 runs (64 atoms, 24 k-points): 18 s (bands at 25 k-points) and 28 s (bands at 57 k-points) on 16 vCPUs (AMD EPYC).", "Together these used 46 vCPU-minutes."]}}